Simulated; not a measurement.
{"material": "amorphous SiO₂/largely crystalline HfO₂ with an oxide layer of 50% Ce and 50% Yb, at 3.6×10¹⁴ cations/cm²", "family": "thinner and thicker dipole layers between amorphous silica and largely crystalline hafnia", "design": {"dopant": "Ce", "codopant": "Yb", "share": 50, "cations": 4}, "added_cations_1e14_per_cm2": {"Ce": 1.81, "Yb": 1.81}, "method": "Learned potentials made this structure. NEP89 quenched the two films, and PET-MAD relaxed them, and then, with every mass set to 25 u, melted the middle of the stack at 5000 K, held it at 3200 K for 4.5 ps, cooled it to 1400 K in 9 ps and then to 100 K, and relaxed it. r²SCAN in VASP at 420 eV (PAW, Γ point, dipole correction) then relaxed it for up to 12 steps, towards 0.12 eV/Å. Atoms tagged 0 stayed where the potentials put them, and those tagged 2 moved as one body. A threshold shift is the vacuum step of a blank, which is the same stack with a layer of HfO₂, less this stack's. The learned potential is poor for open 4f shells, so it melted Lu in place of Yb, and only the DFT relaxation tells the two apart. There Yb is trivalent, with its 4f electrons held in the core, so their levels are left out of the gap. Our DFT code has no PAW file of Eu, Gd or Yb with 4f in the core, so VASP calculated these cells. The undoped ones are our DFT code's. The blank's layer has as many cations as this one. What HSE06 adds to the blank is taken from a blank with eight. No cell was tested for whether bonds still join the silica to the hafnia.", "check_against_measurements": "At this dose the method failed its check. With La, Al and Y, mean shifts from the blank were 0.165 V off, where predicting no shift gives 0.166, though the three came out in the measured order. From the stack with no layer, which wasn't the check's zero, they were 0.05 V off. The measured values were interpolated or scaled from other doses, and the other elements and quantities are unchecked at this one. No measured shift was compared for Ce. No measured shift was compared for Yb.", "limits": "There is no silicon channel, gate metal or fixed charge, and the layer was put at the interface by hand. The potentials have no explicit long-range electrostatics. PET-MAD's energies favour large dipoles more than r²SCAN's do, so it probably exaggerates differences between layers. The slab's free faces can set its gap. The melt's height is fixed by an assumed volume for each oxide, which the added thickness mostly repeats.", "note": "This is one small glass. Its step scatters from glass to glass by 0.6 to 1.2 V, depending on the layer, so only the mean of many is a prediction. A state's shares are of its weight inside VASP's PAW spheres, and another division would give other shares.", "zero_of_the_shifts": "The blank only adds HfO₂ to HfO₂, which should shift nothing, yet its vacuum step lies 0.21 ± 0.05 V from that of the stack with no layer, for an unknown cause. So the zero of these shifts is unsure by about that much, and those from the blank were mostly more negative than the measured ones.", "threshold_shift_of_all_cells_V": {"mean": -0.228, "standard_error": 0.074, "cells": 122, "mean_from_the_stack_with_no_layer": -0.015}, "r2SCAN": {"vacuum_step_hafnia_less_silica_eV": -1.517, "slab_gap_eV": 1.103, "highest_filled_state_shares": {"O": 0.91, "Si": 0.0, "Hf": 0.09, "Yb": 0.0, "Ce": 0.0}, "lowest_empty_state_shares": {"O": 0.01, "Si": 0.0, "Hf": 0.0, "Yb": 0.0, "Ce": 0.98}, "threshold_shift_V": 0.397, "largest_force_left_eV_per_angstrom": 0.195, "dopants": {"Ce": {"effective_coordination_number": 5.18, "oxygen_bond_angstrom": 2.294, "share_of_its_oxygens_on_Si": 0.55, "share_of_its_oxygens_on_Hf": 0.64}, "Yb": {"effective_coordination_number": 4.17, "oxygen_bond_angstrom": 2.135, "share_of_its_oxygens_on_Si": 0.71, "share_of_its_oxygens_on_Hf": 0.29}}, "Si_O_Si_bridges": 41, "oxygens_on_one_Si": 14, "O_O_bonds": 0}, "HSE06_on_that_structure": {"slab_gap_eV": 2.438}, "structure_from_the_learned_potentials": {"cell_angstrom": [10.5, 10.5, 28.0], "elements": "O O O O Si O O Si O O O Si O O Si O O Si O O O O O O O O O O Si O Si O Si O O Si O Si O O O O Si O Si O O Si O O Si Si Si O O Si O O O O O Si Si O Si Si O Si Si Si O O O O O O O O O O O Hf Hf O Hf Hf O O O O O O O O O O O O O Hf O Hf O Hf O O O Hf O O O O Hf O O O O O Hf O Hf O Hf Hf Hf Hf Hf Hf Hf Hf O O O Hf Hf O O Hf O O O Hf O Hf O O Yb O Ce Yb O O O Ce O", "tags": "10111101010011110011001101001001100010001001010101010111000000010100100111211111222121211122212122222212121112221111221211211111212212222222111211111111111", "positions_angstrom": [[1.007, 1.522, 10.343], [8.316, 8.392, 5.594], [5.001, 10.169, 14.08], [9.779, 10.302, 11.51], [0.294, 1.037, 11.758], [9.129, 4.824, 12.584], [6.318, 6.711, 5.415], [3.199, 3.537, 13.745], [1.421, 1.264, 5.669], [7.318, 0.218, 12.129], [6.534, 1.057, 6.094], [5.37, 5.598, 6.107], [3.429, 9.928, 10.227], [3.764, 3.985, 12.254], [6.473, 1.585, 11.94], [9.959, 2.33, 12.29], [9.181, 1.003, 5.735], [1.27, 0.757, 8.966], [9.85, 8.823, 16.873], [7.432, 2.846, 11.58], [0.269, 9.429, 5.87], [5.67, 9.144, 5.902], [8.145, 8.298, 12.487], [3.153, 7.542, 9.037], [2.613, 5.385, 7.71], [5.824, 5.748, 12.106], [7.86, 4.992, 8.271], [8.038, 2.604, 7.452], [4.38, 5.295, 11.536], [3.978, 0.631, 5.87], [2.709, 4.539, 6.326], [9.29, 6.28, 10.04], [2.373, 8.721, 9.851], [3.137, 3.019, 6.623], [5.168, 0.045, 8.167], [8.206, 8.943, 8.494], [1.208, 9.615, 9.215], [0.126, 0.5, 6.252], [1.202, 4.577, 5.733], [2.591, 0.856, 8.039], [1.328, 0.439, 12.788], [9.595, 8.329, 7.915], [6.825, 8.054, 6.176], [4.236, 5.272, 9.899], [2.78, 1.459, 6.538], [5.434, 1.182, 10.712], [8.992, 4.563, 5.932], [8.328, 9.617, 11.553], [10.44, 6.802, 5.941], [7.336, 0.535, 15.277], [10.389, 5.257, 6.414], [2.141, 7.416, 12.524], [3.793, 6.082, 8.55], [2.948, 8.548, 13.332], [9.39, 3.691, 10.127], [5.849, 0.913, 14.759], [3.939, 5.173, 5.438], [8.042, 10.459, 7.928], [7.034, 8.044, 7.805], [0.086, 0.824, 7.865], [4.993, 6.322, 7.507], [9.786, 8.22, 6.3], [7.77, 4.099, 6.922], [8.206, 9.016, 10.065], [9.235, 4.966, 9.141], [4.995, 10.294, 9.861], [6.305, 4.276, 6.263], [5.329, 0.082, 6.544], [8.95, 3.448, 11.672], [7.97, 1.132, 6.817], [10.423, 5.112, 8.049], [1.559, 8.015, 11.114], [5.111, 5.687, 16.799], [10.428, 3.573, 18.641], [5.848, 7.093, 22.531], [10.346, 5.784, 16.591], [4.744, 3.8, 18.843], [8.199, 4.987, 18.069], [5.499, 7.093, 14.407], [4.898, 1.458, 16.054], [8.61, 1.841, 20.768], [1.89, 8.838, 22.157], [4.477, 0.09, 21.058], [1.928, 10.388, 18.415], [9.724, 3.591, 21.058], [6.239, 5.211, 18.474], [5.889, 5.336, 20.575], [9.914, 0.116, 18.898], [1.732, 4.069, 14.133], [4.374, 8.755, 16.967], [8.29, 7.087, 22.583], [3.038, 0.089, 22.582], [3.361, 5.34, 20.77], [7.89, 6.478, 15.515], [0.597, 7.091, 22.529], [1.866, 7.351, 18.145], [5.848, 3.589, 22.533], [0.64, 8.837, 20.572], [3.038, 3.589, 22.585], [1.89, 5.339, 22.157], [8.289, 0.088, 22.581], [7.142, 8.838, 22.158], [7.058, 7.081, 18.601], [1.89, 1.837, 22.157], [9.954, 7.077, 18.922], [0.638, 5.34, 20.571], [10.097, 1.688, 16.75], [0.567, 8.895, 18.464], [4.577, 7.034, 18.94], [3.361, 1.84, 20.769], [8.612, 8.838, 20.768], [8.61, 5.34, 20.767], [8.601, 7.142, 17.253], [7.388, 9.109, 17.338], [2.7, 2.18, 17.513], [8.656, 3.834, 15.196], [8.289, 3.59, 22.585], [5.888, 1.831, 20.575], [3.594, 6.909, 17.242], [0.638, 1.83, 20.573], [4.203, 3.519, 16.916], [4.757, 10.469, 18.89], [7.141, 1.837, 22.159], [5.817, 8.771, 18.474], [3.566, 0.27, 17.235], [0.804, 5.46, 18.277], [2.884, 0.031, 13.924], [0.791, 1.683, 18.346], [4.475, 3.59, 21.061], [8.544, 0.184, 16.848], [3.038, 7.089, 22.583], [5.889, 8.837, 20.575], [2.364, 10.249, 15.74], [9.727, 0.09, 21.056], [7.141, 5.339, 22.159], [3.361, 8.839, 20.768], [0.598, 3.591, 22.527], [4.476, 7.091, 21.058], [5.848, 0.09, 22.531], [0.597, 0.089, 22.529], [4.276, 4.108, 14.888], [8.515, 3.271, 17.08], [6.418, 3.722, 16.742], [9.727, 7.09, 21.056], [7.721, 1.614, 17.825], [0.838, 6.707, 13.195], [10.428, 4.942, 14.541], [5.666, 9.037, 10.672], [5.501, 8.085, 12.72], [9.568, 6.839, 11.904], [5.987, 1.966, 13.469], [3.423, 6.526, 12.062], [2.589, 4.996, 17.352], [6.519, 5.09, 14.793], [3.282, 1.947, 13.809]]}, "structure_after_r2SCAN": {"cell_angstrom": [10.5, 10.5, 28.0], "elements": "O O O O Si O O Si O O O Si O O Si O O Si O O O O O O O O O O Si O Si O Si O O Si O Si O O O O Si O Si O O Si O O Si Si Si O O Si O O O O O Si Si O Si Si O Si Si Si O O O O O O O O O O O Hf Hf O Hf Hf O O O O O O O O O O O O O Hf O Hf O Hf O O O Hf O O O O Hf O O O O O Hf O Hf O Hf Hf Hf Hf Hf Hf Hf Hf O O O Hf Hf O O Hf O O O Hf O Hf O O Yb O Ce Yb O O O Ce O", "tags": "10111101010011110011001101001001100010001001010101010111000000010100100111211111222121211122212122222212121112221111221211211111212212222222111211111111111", "positions_angstrom": [[1.038, 1.49, 10.364], [8.316, 8.392, 5.594], [5.276, 10.06, 13.787], [9.939, 10.147, 11.585], [0.344, 0.988, 11.78], [9.228, 4.821, 12.478], [6.318, 6.711, 5.415], [3.564, 3.393, 13.496], [1.421, 1.264, 5.669], [7.528, 0.402, 11.812], [6.534, 1.057, 6.094], [5.37, 5.598, 6.107], [3.473, 9.911, 10.265], [4.222, 3.778, 12.029], [6.559, 1.678, 11.761], [9.931, 2.267, 12.232], [9.181, 1.003, 5.735], [1.27, 0.757, 8.966], [10.374, 8.624, 16.403], [7.436, 3.018, 11.449], [0.269, 9.429, 5.87], [5.67, 9.144, 5.902], [8.12, 8.362, 12.489], [3.211, 7.549, 9.034], [2.613, 5.385, 7.71], [5.999, 5.814, 11.871], [7.86, 4.992, 8.271], [8.038, 2.604, 7.452], [4.572, 5.22, 11.395], [3.978, 0.631, 5.87], [2.709, 4.539, 6.326], [9.278, 6.259, 10.069], [2.415, 8.721, 9.83], [3.137, 3.019, 6.623], [5.168, 0.045, 8.167], [8.206, 8.943, 8.494], [1.241, 9.61, 9.218], [0.126, 0.5, 6.252], [1.202, 4.577, 5.733], [2.591, 0.856, 8.039], [1.409, 0.486, 12.837], [9.595, 8.329, 7.915], [6.825, 8.054, 6.176], [4.312, 5.207, 9.799], [2.78, 1.459, 6.538], [5.441, 1.232, 10.638], [8.992, 4.563, 5.932], [8.413, 9.633, 11.511], [10.44, 6.802, 5.941], [7.708, 0.29, 14.889], [10.389, 5.257, 6.414], [2.277, 7.281, 12.42], [3.793, 6.082, 8.55], [3.15, 8.43, 13.151], [9.492, 3.659, 10.055], [6.202, 0.747, 14.496], [3.939, 5.173, 5.438], [8.042, 10.459, 7.928], [7.034, 8.044, 7.805], [0.086, 0.824, 7.865], [4.993, 6.322, 7.507], [9.786, 8.22, 6.3], [7.77, 4.099, 6.922], [8.327, 8.96, 10.062], [9.235, 4.966, 9.141], [5.026, 10.307, 9.842], [6.305, 4.276, 6.263], [5.329, 0.082, 6.544], [9.012, 3.448, 11.582], [7.97, 1.132, 6.817], [10.423, 5.112, 8.049], [1.639, 7.939, 11.066], [5.621, 5.431, 16.45], [10.942, 3.396, 18.206], [6.413, 6.908, 22.057], [10.819, 5.587, 16.203], [5.286, 3.585, 18.45], [8.706, 4.774, 17.645], [5.636, 6.858, 14.318], [5.322, 1.29, 15.804], [9.175, 1.657, 20.294], [2.455, 8.654, 21.683], [5.042, -0.095, 20.584], [2.444, 10.226, 18.118], [10.289, 3.407, 20.584], [6.775, 5.005, 18.061], [6.454, 5.151, 20.101], [10.428, -0.092, 18.415], [2.103, 4.002, 13.759], [4.903, 8.623, 16.544], [8.855, 6.903, 22.109], [3.603, -0.096, 22.107], [3.926, 5.155, 20.295], [8.392, 6.304, 15.052], [1.162, 6.906, 22.055], [2.397, 7.194, 17.562], [6.413, 3.404, 22.058], [1.205, 8.653, 20.098], [3.603, 3.404, 22.111], [2.455, 5.154, 21.683], [8.854, -0.096, 22.107], [7.707, 8.653, 21.684], [7.559, 6.876, 18.086], [2.455, 1.652, 21.683], [10.503, 6.914, 18.459], [1.203, 5.155, 20.097], [10.572, 1.514, 16.319], [1.114, 8.713, 17.985], [5.084, 6.886, 18.456], [3.926, 1.656, 20.294], [9.177, 8.654, 20.294], [9.175, 5.156, 20.293], [9.133, 6.962, 16.8], [7.945, 8.916, 16.938], [3.154, 2.0, 17.166], [9.063, 3.605, 14.846], [8.854, 3.406, 22.11], [6.453, 1.646, 20.101], [4.155, 6.752, 16.71], [1.203, 1.646, 20.099], [4.64, 3.316, 16.599], [5.304, 10.279, 18.47], [7.706, 1.653, 21.685], [6.348, 8.582, 18.029], [4.039, 0.063, 16.926], [1.352, 5.295, 17.847], [3.102, -0.071, 13.67], [1.284, 1.498, 17.924], [5.04, 3.406, 20.587], [9.048, -0.02, 16.388], [3.603, 6.904, 22.108], [6.454, 8.652, 20.1], [2.735, 10.084, 15.491], [10.292, -0.095, 20.582], [7.706, 5.154, 21.685], [3.926, 8.654, 20.294], [1.163, 3.406, 22.053], [5.041, 6.906, 20.584], [6.413, -0.094, 22.056], [1.162, -0.095, 22.055], [4.636, 3.962, 14.62], [9.024, 3.038, 16.708], [6.908, 3.509, 16.32], [10.292, 6.905, 20.582], [8.208, 1.378, 17.384], [0.956, 6.63, 13.106], [10.761, 4.775, 14.214], [5.763, 9.076, 10.63], [5.658, 7.972, 12.64], [9.621, 6.913, 11.881], [6.236, 1.938, 13.347], [3.483, 6.285, 12.012], [3.118, 4.828, 16.979], [6.932, 4.858, 14.489], [3.577, 1.808, 13.616]]}, "run_times": ["melt and quench of 2 cells with the learned potential PET-MAD, 64 runs (155 atoms): 1,972 to 4,486 s each on 4 vCPUs (AMD EPYC, Intel Xeon).", "r²SCAN relaxation in VASP, 128 runs (155 atoms): 1,279 to 12,850 s each on 16 vCPUs (AMD EPYC, Intel Xeon).", "HSE06 single point in VASP, 4 runs (155 atoms): 1,274 to 2,523 s each on 16 vCPUs (AMD EPYC, Intel Xeon)."]}